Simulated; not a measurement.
{"formula": "La2InGa2", "space_group": "P4/mbm", "property": "relaxed structure and formation energy", "method": {"name": "r²SCAN", "program": "dft", "known_error": "On alloys and other crystals with few anions or none in our tests, it missed measured formation enthalpies by 0.05 eV per atom and volumes by 1.5% on average. Its competing phases and elements may have used any of our builds. Put on one zero, their energies agreed within 0.13 meV per atom in nine of ten, but about one magnetic run in fifty ended in another state."}, "notes": ["A learned potential took the relaxation's first steps, and DFT finished it. No distortion of lower symmetry was looked for, except any that an order of spins or orbitals brings, so the crystal may be unstable against one.", "The hull is built from a list of measured and predicted phases of these elements, in the same method. Most of those were relaxed by a learned potential and then loosely by DFT, which in a few left the potential's cell as it was.", "The states at the Fermi level are averaged over about 0.1 eV.", "The formation energy is relative to double hcp La, tetragonal In and α-Ga."], "values": {"formation_energy_eV_per_atom": -0.714, "energy_above_hull_meV_per_atom": 42, "cohesive_energy_eV_per_atom": 3.9, "band_gap_eV": 0.0, "states_at_fermi_level_per_eV_per_atom": 0.7, "unenhanced_sommerfeld_coefficient_mJ_per_K2_per_mol_of_atoms": 1.65, "density_g_per_cm3": 6.66, "volume_Å3_per_atom": 26.52, "magnetic_order": "none", "dimensions_of_bonding": 3, "is_polar": false, "nearest_neighbours_Å": {"Ga–Ga": 2.6, "In–Ga": 2.98, "La–Ga": 3.19}, "neighbours": {"La": "6 Ga (2 at 3.19 and 4 at 3.26 Å), 4 In at 3.64 Å and 5 La (1 at 3.71 and 4 at 3.92 Å)", "In": "4 Ga at 2.98 Å and 8 La at 3.64 Å [cuboctahedron]", "Ga": "1 Ga at 2.60 Å, 2 In at 2.98 Å and 6 La (2 at 3.19 and 4 at 3.26 Å)"}, "lowest_mixture_of_other_formulas": [{"formula": "LaGa2", "space_group": "P6/mmm", "share_of_atoms": 0.6, "formation_energy_eV_per_atom": -0.819, "structure_is_from": "the Materials Project"}, {"formula": "LaIn", "space_group": "I4/mmm", "share_of_atoms": 0.4, "formation_energy_eV_per_atom": -0.66, "structure_is_from": "our own calculations"}], "energy_above_that_mixture_meV_per_atom": 42}, "structure": {"cell": {"a": 7.507, "c": 4.706}, "sites": [["La", "4g", 0.1747, 0.6747, 0], ["In", "2b", 0, 0, 0.5], ["Ga", "4h", 0.3778, 0.8778, 0.5]], "relaxed_in": "r²SCAN", "before_relaxation": {"source": "a calculated one from the Alexandria database", "space_group": "P4/mbm", "cell": {"a": 7.526, "c": 4.701}, "sites": [["La", "4g", 0.1739, 0.6739, 0], ["In", "2b", 0, 0, 0.5], ["Ga", "4h", 0.3767, 0.8767, 0.5]]}}, "notes_on_the_results": {"notes": ["Another structure of this formula, one from Alexandria in space group Cmmm, lies 18 meV per atom below the crystal. That structure has a formation energy of −0.732 eV per atom and 26.5 Å³ per atom, and is listed with 5 atoms in its primitive cell. On its own mesh of k-points, that structure's gap is zero in r²SCAN.", "No lower state came from starting with parallel or opposed spins."]}, "run_times": {"relaxation_and_ground_state": ["The learned potential PET-MAD, first guess at the structure, which DFT may not use (10 atoms): 11 s on 4 vCPUs (Intel Xeon).", "r²SCAN single point, 10 runs (10 atoms): from 6 s (128 k-points, light settings) to 26 s (128 k-points, spin-polarised, light settings) on 4 vCPUs, summing to 2.3 min.", "r²SCAN single point, 6 runs (20 atoms, 64 k-points, spin-polarised, light settings): 5 to 13 s each on 16 vCPUs, summing to 58 s.", "r²SCAN relaxation, 2 runs (10 atoms): 7 s (350 k-points, 4 steps) and 10 s (144 k-points, 5 steps) on 16 vCPUs.", "r²SCAN single point with band energies (10 atoms, 160 k-points, bands at 108 k-points): 6 s on 16 vCPUs (AMD EPYC).", "Together these used 31 vCPU-minutes."]}}